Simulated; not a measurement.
{"formula": "MnSnF4", "space_group": "C2", "property": "relaxed structure and formation energy", "method": {"name": "r²SCAN+U+rVV10 (U = 1.7 eV on Mn)", "program": "dft", "known_error": "On oxides and halides with a U in our tests, it missed measured formation enthalpies by 0.03 eV per atom and volumes by 2% on average; but in 131 F-rich crystals, r²SCAN+rVV10, mostly without a U, made every volume smaller than the measured one, by 6% on average. Its competing phases and elements may have used any of our builds. Put on one zero, their energies agreed within 0.13 meV per atom in nine of ten, but about one magnetic run in fifty ended in another state."}, "notes": ["The values with spin–orbit coupling rest on a further run, with no atom moved and the spins started along c. All the others leave it out.", "The hull is built from a list of measured and predicted phases of these elements, in the same method. Most of those were relaxed by a learned potential and then loosely by DFT, which in a few left the potential's cell as it was.", "The energies of the metals with a U, and of O₂, F₂ and Cl₂, each have a shift that is fitted to measured formation enthalpies.", "In our tests on fluorides of Cr and Co, the method favoured the metal's higher valence by about 0.2 eV per metal atom, which bears on the energy above the hull.", "A label such as Mn1 counts that element's sites, in the structure's order.", "The formation energy is relative to Mn's fitted energy, grey Sn and F₂'s fitted energy.", "In our tests on five chlorides and bromides, the gap in r²SCAN with a U was up to 1.5 eV too narrow. We have tested no fluoride, whose gap may be several eV too narrow.", "r²SCAN+U+rVV10 can choose the wrong magnetic order, or give one to a crystal that really has none."], "caution": "Some of these results are doubtful; see the notes after them.", "values": {"formation_energy_eV_per_atom": -2.649, "energy_above_hull_meV_per_atom": 37, "band_gap_eV": 3.68, "gap_is_direct": false, "least_direct_gap_eV": 3.72, "density_g_per_cm3": 4.6, "volume_Å3_per_atom": 15.03, "magnetic_order": "ferrimagnetic", "kind_of_order_is_decided_in_this_method": true, "net_moment_μB_per_formula_unit": 0.0, "formation_energy_with_spin_orbit_eV_per_atom": -2.643, "band_gap_with_spin_orbit_eV": 3.67, "dimensions_of_bonding": 2, "is_polar": true, "nearest_neighbours_Å": {"Mn–F": 2.06, "Sn–F": 2.09}, "neighbours": {"Mn1": "6 F (2 at 2.06, 2 at 2.15 and 2 at 2.20 Å) [MnF₆ octahedron, angles 72 to 114°]", "Mn2": "6 F (2 at 2.09, 2 at 2.10 and 2 at 2.12 Å) [MnF₆ octahedron, angles 78 to 112°]", "Sn": "5 F (3 at 2.09 to 2.26 and 2 at 2.55 to 2.59 Å) [1 more F at 2.92 Å]", "F1": "2 Mn at 2.10 and 2.15 Å and 1 Sn at 2.26 Å", "F2": "2 Mn at 2.06 and 2.09 Å (121° apart) and 1 Sn at 2.55 Å", "F3": "1 Sn at 2.09 Å and 1 Mn at 2.12 Å (Sn–F–Mn 139°)", "F4": "2 Sn at 2.15 and 2.59 Å and 1 Mn at 2.20 Å"}, "shortest_distances_of_other_pairs_Å": {"Mn–Sn": 3.53, "Mn–Mn": 3.62, "Sn–Sn": 3.88}, "lowest_mixture_of_other_formulas": [{"formula": "MnF2", "space_group": "Pbcn", "share_of_atoms": 0.5, "formation_energy_eV_per_atom": -2.944, "structure_is_from": "the Materials Project"}, {"formula": "SnF2", "space_group": "Pbcn", "share_of_atoms": 0.5, "formation_energy_eV_per_atom": -2.426, "structure_is_from": "our own calculations"}], "energy_above_that_mixture_meV_per_atom": 37}, "structure": {"cell": {"a": 13.244, "b": 5.507, "c": 5.222, "beta": 108.71}, "sites": [["Mn", "2a", 0, 0, 0], ["Mn", "2b", 0, 0.4553, 0.5], ["Sn", "4c", 0.2067, 0.5667, 0.2239], ["F", "4c", 0.0597, 0.7198, 0.296], ["F", "4c", 0.0808, 0.2432, 0.2954], ["F", "4c", 0.1328, 0.3985, 0.851], ["F", "4c", 0.1539, 0.8794, 0.9701]], "relaxed_in": "r²SCAN+U+rVV10 (U = 1.7 eV on Mn)", "before_relaxation": {"source": "a calculated one from the Alexandria database", "space_group": "C2", "cell": {"a": 13.593, "b": 5.841, "c": 5.148, "beta": 109.39}, "sites": [["Mn", "2a", 0, 0, 0], ["Mn", "2b", 0, 0.4646, 0.5], ["Sn", "4c", 0.218, 0.6253, 0.2235], ["F", "4c", 0.0644, 0.715, 0.292], ["F", "4c", 0.0723, 0.2296, 0.3125], ["F", "4c", 0.1441, 0.4365, 0.8499], ["F", "4c", 0.1501, 0.911, 0.9501]]}}, "notes_on_the_results": {"notes": ["DFT reaches this structure both by itself and after a learned potential has taken the relaxation's first steps. No distortion of lower symmetry was looked for, except any that an order of spins or orbitals brings, so the crystal may be unstable against one.", "In a separate calculation of its elastic constants at 0 K, a strain lowered the structure's energy, so it came out mechanically unstable. These values are for it undistorted.", "Through its 6 F, Mn1 shares edges with 2 Sn, and corners with 4 Mn (Mn–F–Mn 121 to 139°) and 4 Sn. Through its 6 F, Mn2 shares edges with 2 Sn, and corners with 4 Mn (Mn–F–Mn 121 to 139°) and 2 Sn. Through its 5 F, Sn shares edges with 2 Mn, and corners with 3 Mn and 2 Sn (Sn–F–Sn 115°).", "The strongest bonds, judged by their lengths, form layers, and the shortest contact between those is Sn–F at 2.59 Å.", "Another structure of this formula, one from Alexandria in space group P-1, lies 23 meV per atom below the crystal. That structure has a formation energy of −2.672 eV per atom and 14.0 Å³ per atom, and is listed with 12 atoms in its primitive cell. On its own mesh of k-points, that structure's gap is 3.2 eV in r²SCAN+U+rVV10 (a full calculation may find another magnetic order, and a gap that differs by about 1 eV).", "The MnF₂ in the mixture lies 3 meV per atom below its usual form, which is in space group P4_2/mnm (COD 9007535).", "The SnF₂ in the mixture lies 5 meV per atom below a measured form, which is in space group C2/c (COD 1523455).", "Its opposed Mn moments are equal, as in an antiferromagnet, and it counts as ferrimagnetic only because no symmetry relates their sites.", "Occupations of the d shells' natural orbitals, out of 1 for each spin, with U = 1.7 eV on Mn: Mn1, majority 1.00 × 3, 0.99 × 2 and minority 0.07, 0.05, 0.03 × 2, 0.02; Mn2, majority 1.00 × 3, 0.99 × 2 and minority 0.07 × 2, 0.03, 0.02 × 2.", "The band gap runs from the top of the valence bands at a point near k = (0.53, 0, −0.36) in the spin of the negative moments to the bottom of the conduction bands at the zone-boundary point k = (1, 0, 0) in the other. The least direct gap within one spin lies at the zone-boundary point k = (1, 0, 0). Here k is in the reciprocal axes of the conventional cell."]}, "run_times": {"relaxation_and_ground_state": ["The learned potential PET-OMat, first guess at the structure, which DFT may not use (12 atoms): 15 s on 4 vCPUs (AMD EPYC).", "r²SCAN+U+rVV10 single point, 8 runs (12 atoms, spin-polarised): from 13 s (48 k-points, light settings) to 21 s (48 k-points) on 4 vCPUs (AMD EPYC), summing to 2.3 min.", "r²SCAN+U+rVV10 single point, 8 runs (24 atoms, spin-polarised, light settings): from 6 s (24 k-points) to 13 s (32 k-points) on 16 vCPUs (AMD EPYC), summing to 91 s.", "r²SCAN+U+rVV10 relaxation, 6 runs (spin-polarised): from 15 s (12 atoms, 32 k-points, 7 steps) to 55 s (24 atoms, 120 k-points, 5 steps) on 16 vCPUs (AMD EPYC), summing to 2.7 min.", "r²SCAN+U+rVV10 single point with band energies, 3 runs (12 atoms, 240 k-points, spin-polarised): from 14 s (bands at 15 k-points) to 29 s (bands at 117 k-points) on 16 vCPUs (AMD EPYC), summing to 70 s.", "r²SCAN+U+rVV10 single point with band energies (12 atoms, 32 k-points, bands at 15 k-points, spin-polarised): 22 s on 4 vCPUs (AMD EPYC).", "r²SCAN+U+rVV10+SOC single point with band energies (12 atoms, 32 k-points, bands at 15 k-points): 47 s on 16 vCPUs (AMD EPYC).", "Together these used 1.8 vCPU-hours."]}}